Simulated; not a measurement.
{"what": "The least recoil energy that knocks F off a surface, as in sputtering and in the ion step of plasma atomic layer etching", "surface": "Si₀.₅Ge₀.₅(100)-(2×1), with one H on each dimer atom, then modified (added HF: 2 in the cell, or 1.6 per nm²)", "kick": "It's given to the F atom, along the outward normal.", "series": "Other records change the material, its ending, the modifier, its coverage, the kicked atoms or the angle.", "method": "Born–Oppenheimer molecular dynamics in plane-wave PAW DFT, with r²SCAN in VASP, a cutoff of 400 eV and no dipole correction. It has a shifted 2×2 mesh, Gaussian smearing of 0.08 eV, whose free energy it follows, and the PAW files F, Ge, H and Si.", "search": "The kicked atoms are given one common velocity, and the rest start still, at 0 K. Velocity Verlet moves them on VASP's forces, with no thermostat and a time step that keeps each move under about 0.1 Å. As bonds stretch, the electrons are solved again from spin-polarised starts, and a lower state is taken. A trial near the threshold then goes back to about where that state became the lower. The energy that it still gains is added to the outward motion of the kicked atoms and their ligands. A trial ends once the leading atom has turned back, or has come clear, with whatever it carries, by 2.5 Å more than the covalent radii's sum and at least 4 Å, or by 0.8 Å less once it's over the whole slab and pulled by under 0.2 eV/Å. One that does neither in 1.6 ps or 700 steps, or that nears the slab's next image, counts as not leaving. One that is clear counts as leaving if it has energy to spare. That is its kinetic energy along the normal, less the binding that remains and the numerical drift of the total energy, of which a hot molecule, or one with atoms that weren't kicked, is charged only its rise's share. The binding comes from the slab and the fragment calculated apart, each neutral and as it stands. Kicks are tried until one that takes it off and one that doesn't lie within 6%. That assumes that a stronger kick never does less, which can fail where the atom runs into others or can take them with it. Where that seemed likely, a weaker kick was tried too.", "limits": "This is one site and one direction, and counts only the first flight. What leaves is taken to be neutral, and the electrons stay in their lowest state that was found. Their total spin is free to change, which a real flight may be too quick for, and would then cost more. There are no vibrations, which would spread the threshold, and no spin–orbit coupling, which would lower it for a heavy open-shell atom. It isn't the ion energy at which sputtering begins, since an ion passes on only part of its energy, and that has to be turned outwards.", "check_against_measurements": "Three thresholds in r²SCAN were checked against electron-beam damage. A threshold's largest part is the energy to free an atom, which was checked by 24 elements' cohesive energies, without zero-point or spin–orbit terms. In r²SCAN those are a mean of 0.36 eV (6%) off, and the differences between elements 0.51 eV (25%), of which 94% have the right sign. The three thresholds meet the marks that were set beforehand, and those differences miss theirs, of 20%. Neither check has a surface of this sort, so it's unchecked.", "slab": "F₂Ge₂₈H₂₆Si₂₈, over 122 Å². The slab was cut from the bulk crystal, with 7 atomic layers and an H-capped back. The lowest 2 layers and their H are held. Of the surface before its modification: The alloy is one random arrangement, with each layer half Ge and every dimer Si–Ge, whereas Ge gathers at a real face. The modified layer is the lowest, in r²SCAN+rVV10 in our DFT code, of those that learned potentials proposed after 4,106 trial structures. A plasma leaves a layer that is less ordered, and often thicker. Its lattice is r²SCAN+rVV10's, from our DFT code. Its free atoms were relaxed in r²SCAN in VASP, to a largest force of 0.03 eV/Å.", "threshold_in_r²SCAN": {"eV": 7.74, "between_eV": [7.393, 7.8], "found": "where the spare energy vanishes, by interpolation", "the_F_leaves_just_above_it_as": "F", "ratio_to_the_frozen_removal_energy": 1.23}, "the_kicked_atoms": {"about": "In r²SCAN, before the kick. Bonds are judged by distance, up to 1.25 times the covalent radii's sum, but none is counted between a compound's cations, and only one for an H on a non-metal. Bader's charges scatter by about 0.1 e between like atoms, and divide a bond between the host's own atoms unreliably.", "kicked_mass_Da": 19.0, "depth_of_the_F_under_the_highest_atom_Å": 0.23, "bonds_to_the_rest_Å": {"F–Si": [1.6]}, "Bader_charges_e": {"the_kicked_F": -0.86, "mean_of_the_atoms_that_hold_it": {"Si": 1.64}}, "the_slab's_gap_on_these_k_points_eV": 1.76}, "frozen_removal_energy": {"about": "The energy to take the kicked atoms far away with every atom frozen, theirs and the slab's, as single points on the r²SCAN structure. The slab and the free atoms are each neutral, and each the lowest that a few starting spins led to. The other methods start from r²SCAN's electronic states, and only rVV10 has long-range dispersion. Nothing relaxes, so it's more than a desorption energy.", "eV": {"r²SCAN": 6.28, "r²SCAN+rVV10": 6.33, "PBEsol": 6.61, "RPBE": 5.98, "HSE06": 6.16}, "the_methods": "agree that it costs energy", "spread_eV": 0.63, "spread_%_of_r²SCAN's": 10.0, "moments_in_r²SCAN_μB": {"free F": 1, "the slab that is left": 1.0}}, "trials_in_r²SCAN": [{"kick_eV": 6.3, "outcome": "the F turned back", "after_fs": 129, "steps_calculated": 88, "highest_rise_Å": 2.2, "drift_of_the_total_energy_%_of_the_kick": 2.1}, {"kick_eV": 7.393, "outcome": "F comes clear, but would fall back", "after_fs": 110, "steps_calculated": 80, "highest_rise_Å": 3.65, "kinetic_energy_along_the_normal_eV": 0.13, "binding_that_remains_eV": 0.68, "spare_eV": -0.62, "gained_by_changes_of_spin_state_eV": 0.03, "drift_of_the_total_energy_%_of_the_kick": 0.9}, {"kick_eV": 7.8, "outcome": "F leaves", "after_fs": 68, "steps_calculated": 51, "highest_rise_Å": 3.38, "kinetic_energy_along_the_normal_eV": 0.91, "binding_that_remains_eV": 0.77, "spare_eV": 0.11, "gained_by_changes_of_spin_state_eV": 0.04, "drift_of_the_total_energy_%_of_the_kick": 0.4}, {"kick_eV": 9.096, "outcome": "F leaves", "after_fs": 54, "steps_calculated": 41, "highest_rise_Å": 3.5, "kinetic_energy_along_the_normal_eV": 2.6, "binding_that_remains_eV": 0.72, "spare_eV": 1.84, "gained_by_changes_of_spin_state_eV": 0.02, "drift_of_the_total_energy_%_of_the_kick": 0.5}], "the_slowest_flight_that_left": {"about": "In r²SCAN, after the kick of 7.8 eV. The rise, the kinetic energy and the pull are along the normal, for the centre of mass of the kicked atoms with any ligands that hung on them, less any that have broken away. Their moment is that within the PAW spheres, which hold only part of it.", "columns": ["fs", "rise_Å", "kinetic_energy_eV", "the_cell's_potential_energy_eV", "pull_back_eV_per_Å", "moment_μB"], "rows": [[6.25, 0.54, 6.41, 1.34, 3.7, 0.0], [13.4, 1.07, 4.53, 2.93, 3.22, 0.0], [20.38, 1.5, 3.26, 3.96, 2.61, 0.0], [30.88, 2.04, 2.03, 5.05, 1.92, 0.0], [42.88, 2.53, 1.38, 5.84, 0.94, 0.41], [56.38, 3.0, 1.05, 6.27, 0.51, 0.46]], "hardest_pull_eV_per_Å": 3.71, "at_a_rise_of_Å": 0.62, "as_F_comes_clear": {"angle_from_the_normal_deg": 26, "kinetic_energy_of_its_sideways_motion_eV": 0.21, "kinetic_energy_of_the_slab_eV": 0.38, "largest_move_of_an_atom_of_the_slab_Å": 0.74}}, "least_energy_of_a_particle_that_could_give_the_kick": {"about": "By the kinematics of one elastic head-on collision, from the r²SCAN threshold. They hold only for one direct hit from behind the atom, as by an electron that has crossed a thin foil, and aren't thresholds for a plasma's ions.", "an_ion_eV": {"He": 13.5, "Ne": 7.75, "Ar": 8.86, "Kr": 12.8, "Xe": 17.5}, "an_electron_keV": 63.1}, "tests_of_the_method": {"The frozen removal energy in r²SCAN on a Γ-centred 3×3 mesh": {"eV": 6.28, "difference_eV": 0.0, "difference_%": 0.0}}, "structure": {"about": "In Å, with atoms counted from 0.", "cell": [[11.067, 0.0, 0.0], [0.0, 11.067, 0.0], [0.0, 0.0, 24.6]], "symbols": ["Si", "Si", "Ge", "Si", "Ge", "Si", "Ge", "Ge", "Ge", "Si", "Ge", "Si", "Si", "Si", "Ge", "Ge", "H", "H", "H", "H", "H", "H", "H", "H", "H", "H", "H", "H", "H", "H", "H", "H", "Si", "Ge", "Ge", "Si", "Ge", "Si", "Si", "Ge", "Si", "Ge", "Si", "Ge", "Si", "Ge", "Ge", "Si", "Ge", "Si", "Si", "Ge", "Si", "Ge", "Ge", "Si", "Ge", "Si", "Si", "Ge", "Ge", "Ge", "Si", "Si", "Si", "Ge", "Si", "Ge", "Ge", "Si", "H", "H", "H", "H", "H", "H", "F", "F", "H", "Si", "Ge", "H", "H", "H"], "positions": [[8.3, 5.533, 2.959], [0.0, 8.3, 2.959], [8.3, 0.0, 2.959], [0.0, 2.767, 2.959], [2.767, 5.533, 2.959], [5.533, 8.3, 2.959], [2.767, 0.0, 2.959], [5.533, 2.767, 2.959], [9.683, 4.15, 4.343], [1.383, 6.917, 4.343], [9.683, 9.683, 4.343], [1.383, 1.383, 4.343], [4.15, 4.15, 4.343], [6.917, 6.917, 4.343], [4.15, 9.683, 4.343], [6.917, 1.383, 4.343], [7.483, 4.721, 2.046], [9.133, 6.326, 2.044], [0.831, 9.102, 2.049], [10.237, 7.505, 2.044], [7.467, 10.225, 2.018], [9.121, 0.841, 2.006], [10.257, 1.954, 2.036], [0.807, 3.582, 2.037], [3.584, 6.371, 2.0], [1.93, 4.685, 2.029], [6.342, 9.119, 2.042], [4.724, 7.488, 2.036], [1.928, 10.234, 2.017], [3.598, 0.842, 2.015], [6.372, 3.599, 2.017], [4.704, 1.916, 2.021], [0.051, 5.528, 5.701], [2.748, 8.301, 5.75], [11.082, 0.044, 5.765], [2.727, 2.789, 5.673], [5.541, 5.517, 5.718], [8.278, 8.29, 5.683], [5.533, 11.048, 5.72], [8.311, 2.75, 5.786], [1.367, 4.124, 7.091], [4.166, 6.917, 7.181], [1.425, 9.739, 7.112], [4.085, 1.351, 7.038], [6.906, 4.143, 7.104], [9.696, 6.925, 7.033], [6.915, 9.659, 7.126], [9.71, 1.403, 7.185], [2.735, 5.485, 8.549], [5.576, 8.275, 8.579], [2.757, 11.064, 8.515], [5.486, 2.734, 8.434], [8.276, 5.543, 8.362], [11.102, 8.377, 8.442], [8.349, 11.051, 8.572], [0.009, 2.783, 8.507], [4.193, 4.115, 9.965], [6.997, 6.835, 9.846], [4.147, 9.672, 9.844], [6.898, 1.43, 9.927], [9.638, 4.238, 9.839], [1.325, 6.938, 9.925], [9.738, 9.638, 9.93], [1.357, 1.374, 9.847], [6.066, 5.084, 11.116], [8.805, 7.774, 11.132], [5.591, -0.115, 11.163], [7.789, 3.337, 11.168], [2.913, 8.197, 11.266], [-0.102, 11.18, 11.193], [8.196, 2.989, 12.614], [8.413, 8.09, 12.585], [2.252, 8.93, 12.443], [3.921, 7.183, 11.849], [5.748, 5.478, 12.516], [-1.073, 12.136, 11.799], [4.825, 0.596, 12.382], [6.588, -1.143, 11.901], [0.646, 10.544, 12.307], [10.534, 6.045, 11.125], [2.548, 2.887, 11.275], [3.067, 2.258, 12.57], [1.51, 3.963, 11.671], [10.853, 5.65, 12.526]], "held_atoms": [0, 1, 2, 3, 4, 5, 6, 7, 8, 9, 10, 11, 12, 13, 14, 15, 16, 17, 18, 19, 20, 21, 22, 23, 24, 25, 26, 27, 28, 29, 30, 31], "kicked_atoms": [76], "direction_of_the_kick": [0, 0, 1], "moves_of_over_0.2_Å_by_the_end_of_the_trial_at_7.8_eV": {"Si 58": [0.02, 0.16, 0.24], "Si 66": [-0.15, 0.15, 0.71], "H 72": [-0.1, -0.18, 0.06], "F 76": [0.61, -0.56, 3.38], "H 81": [0.29, -0.3, -0.26], "H 82": [0.14, -0.16, 0.36]}}, "run_times": ["r²SCAN relaxation in VASP (84 atoms): 468 s on 32 vCPUs (Intel Xeon).", "single point in VASP (r²SCAN), 7 runs (83 to 84 atoms): 71 to 379 s each on 32 vCPUs (AMD EPYC, Intel Xeon).", "single points of a free atom or molecule in VASP, in several spin states (r²SCAN) (1 atoms): 45 s on 16 vCPUs (AMD EPYC).", "a leg of a r²SCAN trajectory in VASP, 7 runs (84 atoms): 1,444 to 4,658 s each on 32 vCPUs (AMD EPYC, Intel Xeon).", "single points in VASP (r²SCAN, r²SCAN+rVV10, PBEsol, RPBE), 2 runs (83 to 84 atoms): 140 to 288 s each on 32 vCPUs (AMD EPYC).", "single points of a free atom or molecule in VASP, in several spin states (r²SCAN, r²SCAN+rVV10, PBEsol, RPBE) (1 atoms): 59 s on 16 vCPUs (AMD EPYC).", "r²SCAN single point in VASP, with Bader's charges by critic2 (84 atoms): 103 s on 32 vCPUs (AMD EPYC).", "single points in VASP (r²SCAN, HSE06), 2 runs (83 to 84 atoms): 1,203 to 1,469 s each on 32 vCPUs (AMD EPYC, Intel Xeon).", "single points of a free atom or molecule in VASP, in several spin states (r²SCAN, HSE06) (1 atoms): 47 s on 16 vCPUs (AMD EPYC)."]}